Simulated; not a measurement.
{"formula": "Ti6InSi", "space_group": "P-6m2", "property": "magnetic moments under pressure", "method": {"name": "r²SCAN, from cells of slightly less and more volume with the shape and atoms relaxed, at 0 K", "program": "dft", "known_error": "In our tests of r²SCAN on three strongly magnetic metals, the net moment's fall with pressure was within 12% of the measured one in two of them, but three times too small in YFe₂, and in 29 crystals whose d ln m/d ln V was 1 or more, another meta-GGA found no magnetic order in half, and typically differed by a factor of two in the rest."}, "caution": "Some of these results are doubtful; see the notes after them.", "values": {"log_moment_slope_with_log_volume": null, "hydrostatic_bulk_modulus_GPa": null}, "structure": {"cell": {"a": 5.76, "c": 4.653}, "sites": [["Ti", "3j", 0.4945, 0.5055, 0], ["Ti", "3k", 0.8325, 0.1675, 0.5], ["In", "1a", 0, 0, 0], ["Si", "1d", "1/3", "2/3", 0.5]], "relaxed_in": "r²SCAN", "starting_structure": "a guess, made by putting other elements into a known structure and scaling its cell"}, "ground_state": {"method": "r²SCAN", "program": "dft", "energy_above_hull_meV_per_atom": 69, "magnetic_order": "antiferromagnetic", "kind_of_order_is_decided_in_this_method": false}, "notes_on_the_results": {"notes": ["Under pressure the cell has a strain that costs next to nothing, so no slope is given.", "Its elastic constants didn't settle whether the structure is mechanically stable, and these results are for it with its symmetry kept.", "The remaining notes are on the crystal's structure and ground state.", "The magnetic order is undecided, since the lowest states are too close to rank with confidence. Only some starts reach its moments, and DFT often gives such a metal moments that the real one lacks, so this one's may not be real."]}, "run_times": {"this_property": ["r²SCAN relaxation in a fixed cell, 4 runs (16 atoms, 336 k-points, spin-polarised): from 2.0 min (4 steps) to 4.8 min (7 steps) on 16 vCPUs, summing to 11 min."]}}